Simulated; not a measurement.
{"formula": "Zr5ZnSb3", "space_group": "P6_3/mcm", "property": "relaxed structure and formation energy", "method": {"name": "r²SCAN", "program": "dft", "known_error": "On compounds other than oxides and halides in our tests, it missed measured formation enthalpies by 0.06 eV per atom and volumes by 1.6% on average. Its competing phases and elements may have used one too. Put on one zero, their energies agreed within 0.13 meV per atom in nine of ten, but about one magnetic run in fifty ended in another state."}, "notes": ["A learned potential took the relaxation's first steps, and DFT finished it. No distortion of lower symmetry was looked for, except any that an order of spins or orbitals brings, so the crystal may be unstable against one.", "The values with spin–orbit coupling rest on a further run, with no atom moved. All the others leave it out.", "The hull is built from a list of measured and predicted phases of these elements, in the same method. Most of those were relaxed by a learned potential and then loosely by DFT, which in a few left the potential's cell as it was.", "In our tests the cohesive energies of 22 transition metals missed by 0.4 eV per atom on average, and a compound carries its elements' errors in proportion.", "The states at the Fermi level are averaged over about 0.1 eV.", "A label such as Zr1 counts that element's sites, in the structure's order.", "The formation energy is relative to ω-Zr (lower in r²SCAN than its usual form), hcp Zn and rhombohedral Sb.", "Our list of phases has no other structure of this formula, so none was compared."], "structure": {"cell": {"a": 8.635, "c": 5.847}, "sites": [["Zr", "4d", "1/3", "2/3", 0], ["Zr", "6g", 0.2677, 0, 0.25], ["Zn", "2b", 0, 0, 0], ["Sb", "6g", 0.6148, 0, 0.25]], "relaxed_in": "r²SCAN", "before_relaxation": {"source": "a calculated one from the Materials Project", "space_group": "P6_3/mcm", "cell": {"a": 8.629, "c": 5.861}, "sites": [["Zr", "4d", "1/3", "2/3", 0], ["Zr", "6g", 0.2676, 0, 0.25], ["Zn", "2b", 0, 0, 0], ["Sb", "6g", 0.6144, 0, 0.25]]}}, "values": {"formation_energy_eV_per_atom": -0.812, "energy_above_hull_meV_per_atom": 0, "cohesive_energy_eV_per_atom": 4.99, "band_gap_eV": 0.0, "states_at_fermi_level_per_eV_per_atom": 0.42, "unenhanced_sommerfeld_coefficient_mJ_per_K2_per_mol_of_atoms": 0.99, "density_g_per_cm3": 7.8, "volume_Å3_per_atom": 20.98, "magnetic_order": "none", "formation_energy_with_spin_orbit_eV_per_atom": -0.812, "band_gap_with_spin_orbit_eV": 0.0, "states_at_fermi_level_with_spin_orbit_per_eV_per_atom": 0.43, "dimensions_of_bonding": 3, "is_polar": false, "nearest_neighbours_Å": {"Zr–Zn": 2.73, "Zr–Zr": 2.92, "Zr–Sb": 2.95}, "neighbours": {"Zr1": "8 Zr (2 at 2.92 and 6 at 3.52 Å) and 6 Sb at 3.06 Å", "Zr2": "2 Zn at 2.73 Å, 5 Sb (2 at 2.95, 1 at 3.00 and 2 at 3.09 Å) and 8 Zr (4 at 3.52 and 4 at 3.73 Å)", "Zn": "6 Zr at 2.73 Å and 2 Zn at 2.92 Å", "Sb": "9 Zr at 2.95 to 3.09 Å"}, "shortest_distances_of_other_pairs_Å": {"Sb–Sb": 3.53, "Zn–Sb": 3.63}, "lowest_mixture_of_other_formulas": [{"formula": "Zr10Sb7", "space_group": "P-31m", "share_of_atoms": 0.739, "formation_energy_eV_per_atom": -0.831, "structure_is_from": "our own calculations"}, {"formula": "ZrZn2", "space_group": "Fd-3m", "share_of_atoms": 0.145, "formation_energy_eV_per_atom": -0.374, "structure_is_from": "the Materials Project"}, {"formula": "Zr5ZnSb2", "space_group": "I4/mcm", "share_of_atoms": 0.116, "formation_energy_eV_per_atom": -0.673, "structure_is_by_analogy": true}], "energy_above_that_mixture_meV_per_atom": -65}, "notes_on_the_results": {"notes": ["The relaxed crystal is itself among the listed phases, one from the Materials Project, and the Materials Project or the COD lists a sample in its space group.", "No lower state came from starting with parallel spins."]}, "run_times": {"relaxation_and_ground_state": ["r²SCAN single point, 4 runs (18 atoms): from 12 s (96 k-points, light settings) to 60 s (96 k-points, spin-polarised, light settings) on 4 vCPUs, summing to 2.0 min.", "r²SCAN single point (18 atoms, 324 k-points): 13 s on 16 vCPUs (AMD EPYC).", "r²SCAN relaxation (18 atoms, 175 k-points, 5 steps): 14 s on 16 vCPUs (AMD EPYC).", "r²SCAN single point with band energies (18 atoms, 175 k-points, bands at 78 k-points): 18 s on 16 vCPUs (AMD EPYC).", "r²SCAN single point with density of states (18 atoms, 80 k-points, 640-point k-mesh for the density of states): 10 s on 16 vCPUs (AMD EPYC).", "r²SCAN+SOC single point with density of states (18 atoms, 80 k-points, 640-point k-mesh for the density of states): 37 s on 16 vCPUs (AMD EPYC).", "Together these used 33 vCPU-minutes."]}}